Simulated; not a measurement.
{"series": "Te on As in GaAlAs₂", "what_changes": "the dopant's concentration, and with it the shape of its ordered array", "about": "These values are gathered from the members' own records, and the series may have further members that aren't given here. A pair of members is compared in the methods that have both. The methods disagree on it if two put it in opposite orders, each by more than any stated margin, and it's otherwise too close to tell if one is within that margin. Signs are counted likewise. A percentage is null where the mean size is within the margin. Agreement between methods doesn't show that they're right.", "quantities": [{"quantity": "free electrons for each dopant, with holes negative", "methods_and_checks": ["Plane-wave PAW calculations in VASP 6.6.1 (our patched build) of ordered supercells with the undoped lattice, on r²SCAN's structures (with rVV10 in a layered host), with no spin–orbit coupling. Our own script unfolds their bands onto the host's."], "members": [{"member": "1.56% of the As sites (3.4×10²⁰ cm⁻³)", "r²SCAN": 1.0, "TASK": 1.0, "LAK": 1.0}, {"member": "3.12% of the As sites (6.8×10²⁰ cm⁻³)", "HSE06": 1.0, "r²SCAN": 1.0, "TASK": 1.0, "LAK": 1.0}, {"member": "6.25% of the As sites (1.4×10²¹ cm⁻³)", "HSE06": 1.0, "r²SCAN": 1.0, "TASK": 1.0, "LAK": 1.0}], "agreement": {"margin": 0.15, "all methods": {"on_each_member's_sign": {"agree": 3, "disagree": 0}, "on_each_pair's_order": {"agree": 0, "disagree": 0, "too_close_to_tell": 3}}, "TASK against r²SCAN": {"on_each_member's_sign": {"agree": 3, "disagree": 0}, "on_each_pair's_order": {"agree": 0, "disagree": 0, "too_close_to_tell": 3}, "mean_difference": 0.0, "mean_absolute_difference_as_percent_of_the_mean_size": 0.0, "mean_absolute_difference_in_changes_between_members_as_percent_of_their_mean_size": null}, "LAK against r²SCAN": {"on_each_member's_sign": {"agree": 3, "disagree": 0}, "on_each_pair's_order": {"agree": 0, "disagree": 0, "too_close_to_tell": 3}, "mean_difference": 0.0, "mean_absolute_difference_as_percent_of_the_mean_size": 0.0, "mean_absolute_difference_in_changes_between_members_as_percent_of_their_mean_size": null}, "HSE06 against r²SCAN": {"on_each_member's_sign": {"agree": 2, "disagree": 0}, "on_each_pair's_order": {"agree": 0, "disagree": 0, "too_close_to_tell": 1}, "mean_difference": 0.0, "mean_absolute_difference_as_percent_of_the_mean_size": 0.0, "mean_absolute_difference_in_changes_between_members_as_percent_of_their_mean_size": null}}}, {"quantity": "the change in the gap between the host's band edges, at the undoped lattice, in eV", "methods_and_checks": ["Plane-wave PAW calculations in VASP 6.6.1 (our patched build) of ordered supercells with the undoped lattice, on r²SCAN's structures (with rVV10 in a layered host), with no spin–orbit coupling. Our own script unfolds their bands onto the host's. None of these functionals has the carriers' dynamical screening, which narrows a real doped crystal's gap, and only the hybrid has part of their exchange. The gap's narrowing by carriers missed our check: for Si in β-Ga₂O₃ and Zn in GaAs, HSE06 gave only about 12% of that inferred from measurements, and the meta-GGAs about 5%. For 11 isovalent dopants in tetrahedral hosts and In₂O₃, HSE06's change of gap, with the lattice free, always had the measured sign, and a median error of 0.02 eV, or 18% (15 to 34% in the meta-GGAs). It missed our check on the differences between one host's dopants. The array's shape matters. For 147 dopants in two shapes of cell, scaled to one concentration, r²SCAN's change of gap differed by a median of 0.012 eV (28% of it), and for one in ten by over 0.04 eV, or more than its own size. The edges are the host's own, at Γ and at R, and each is the mean of any states that the dopant splits, at one k-point of the cell. Its own states, a split-off one or another valley may lie further into the gap."], "members": [{"member": "1.56% of the As sites (3.4×10²⁰ cm⁻³)", "r²SCAN": 0.0, "TASK": -0.006, "LAK": -0.004}, {"member": "3.12% of the As sites (6.8×10²⁰ cm⁻³)", "HSE06": -0.004, "r²SCAN": 0.009, "TASK": -0.006, "LAK": 0.002}, {"member": "6.25% of the As sites (1.4×10²¹ cm⁻³)", "HSE06": 0.02, "r²SCAN": 0.03, "TASK": 0.007, "LAK": 0.019}], "agreement": {"margin": 0.01, "all methods": {"on_each_member's_sign": {"agree": 0, "disagree": 0, "too_close_to_tell": 3}, "on_each_pair's_order": {"agree": 2, "disagree": 0, "too_close_to_tell": 1}}, "TASK against r²SCAN": {"on_each_member's_sign": {"agree": 0, "disagree": 0, "too_close_to_tell": 3}, "on_each_pair's_order": {"agree": 2, "disagree": 0, "too_close_to_tell": 1}, "mean_difference": -0.0147, "mean_absolute_difference_as_percent_of_the_mean_size": 112.8, "mean_absolute_difference_in_changes_between_members_as_percent_of_their_mean_size": 56.7}, "LAK against r²SCAN": {"on_each_member's_sign": {"agree": 1, "disagree": 0, "too_close_to_tell": 2}, "on_each_pair's_order": {"agree": 2, "disagree": 0, "too_close_to_tell": 1}, "mean_difference": -0.00733, "mean_absolute_difference_as_percent_of_the_mean_size": 56.4, "mean_absolute_difference_in_changes_between_members_as_percent_of_their_mean_size": 23.3}, "HSE06 against r²SCAN": {"on_each_member's_sign": {"agree": 1, "disagree": 0, "too_close_to_tell": 1}, "on_each_pair's_order": {"agree": 1, "disagree": 0}, "mean_difference": -0.0115, "mean_absolute_difference_as_percent_of_the_mean_size": 59.0, "mean_absolute_difference_in_changes_between_members_as_percent_of_their_mean_size": 14.3}}}, {"quantity": "the Fermi level's depth into the conduction band, in eV", "methods_and_checks": ["Plane-wave PAW calculations in VASP 6.6.1 (our patched build) of ordered supercells with the undoped lattice, on r²SCAN's structures (with rVV10 in a layered host), with no spin–orbit coupling. Our own script unfolds their bands onto the host's. The rise of the absorption edge, or of the Fermi level over the valence edge, missed our check: for 10 donors in oxides and GaN, HSE06's was always above the measured one, by a median of 0.24 eV, or 82%, and the meta-GGAs' by 0.23 to 0.29 eV. It had the right order in 39 of the 41 pairs of one lab's samples that differ by over 0.05 eV. Between two shapes of cell, for 120 donors and acceptors in r²SCAN, the dopant's effect on the Fermi level differed by a median of 0.006 eV (2% of its depth), and for one in ten by over 0.04 eV (9%). Its effect on the mass differed by under 4% of the mass for nine in ten."], "members": [{"member": "1.56% of the As sites (3.4×10²⁰ cm⁻³)", "r²SCAN": 0.349, "TASK": 0.359, "LAK": 0.307}, {"member": "3.12% of the As sites (6.8×10²⁰ cm⁻³)", "HSE06": 0.381, "r²SCAN": 0.42, "TASK": 0.442, "LAK": 0.374}, {"member": "6.25% of the As sites (1.4×10²¹ cm⁻³)", "HSE06": 0.496, "r²SCAN": 0.539, "TASK": 0.576, "LAK": 0.487}], "agreement": {"margin": 0.03, "all methods": {"on_each_member's_sign": {"agree": 3, "disagree": 0}, "on_each_pair's_order": {"agree": 3, "disagree": 0}}, "TASK against r²SCAN": {"on_each_member's_sign": {"agree": 3, "disagree": 0}, "on_each_pair's_order": {"agree": 3, "disagree": 0}, "mean_difference": 0.023, "mean_absolute_difference_as_percent_of_the_mean_size": 5.3, "mean_absolute_difference_in_changes_between_members_as_percent_of_their_mean_size": 14.2}, "LAK against r²SCAN": {"on_each_member's_sign": {"agree": 3, "disagree": 0}, "on_each_pair's_order": {"agree": 3, "disagree": 0}, "mean_difference": -0.0467, "mean_absolute_difference_as_percent_of_the_mean_size": 10.7, "mean_absolute_difference_in_changes_between_members_as_percent_of_their_mean_size": 5.3}, "HSE06 against r²SCAN": {"on_each_member's_sign": {"agree": 2, "disagree": 0}, "on_each_pair's_order": {"agree": 1, "disagree": 0}, "mean_difference": -0.041, "mean_absolute_difference_as_percent_of_the_mean_size": 8.6, "mean_absolute_difference_in_changes_between_members_as_percent_of_their_mean_size": 3.4}}}, {"quantity": "the electrons' optical mass, in free electron masses", "methods_and_checks": ["Plane-wave PAW calculations in VASP 6.6.1 (our patched build) of ordered supercells with the undoped lattice, on r²SCAN's structures (with rVV10 in a layered host), with no spin–orbit coupling. Our own script unfolds their bands onto the host's. The masses missed our check against measured plasma energies: for 10 pairs of host and dopant, HSE06's median error was 32%, and the meta-GGAs' 19 to 34%. In HSE06, Mo in In₂O₃ got no mass, and counts as a miss. P in Ge was within 1%, Sn in In₂O₃ about 10% too light, C in GaAs 45% too heavy, and Nb in SrTiO₃ 65% too light. Two labs' masses for Al in ZnO themselves differ by a factor of 1.8. Between two shapes of cell, for 120 donors and acceptors in r²SCAN, the dopant's effect on the Fermi level differed by a median of 0.006 eV (2% of its depth), and for one in ten by over 0.04 eV (9%). Its effect on the mass differed by under 4% of the mass for nine in ten."], "members": [{"member": "1.56% of the As sites (3.4×10²⁰ cm⁻³)", "r²SCAN": 0.276, "TASK": 0.281, "LAK": 0.31}, {"member": "3.12% of the As sites (6.8×10²⁰ cm⁻³)", "HSE06": 0.322, "r²SCAN": 0.326, "TASK": 0.336, "LAK": 0.352}, {"member": "6.25% of the As sites (1.4×10²¹ cm⁻³)", "HSE06": 0.357, "r²SCAN": 0.369, "TASK": 0.381, "LAK": 0.389}], "agreement": {"margin": 0.03, "all methods": {"on_each_member's_sign": {"agree": 3, "disagree": 0}, "on_each_pair's_order": {"agree": 3, "disagree": 0}}, "TASK against r²SCAN": {"on_each_member's_sign": {"agree": 3, "disagree": 0}, "on_each_pair's_order": {"agree": 3, "disagree": 0}, "mean_difference": 0.009, "mean_absolute_difference_as_percent_of_the_mean_size": 2.8, "mean_absolute_difference_in_changes_between_members_as_percent_of_their_mean_size": 7.5}, "LAK against r²SCAN": {"on_each_member's_sign": {"agree": 3, "disagree": 0}, "on_each_pair's_order": {"agree": 3, "disagree": 0}, "mean_difference": 0.0267, "mean_absolute_difference_as_percent_of_the_mean_size": 8.2, "mean_absolute_difference_in_changes_between_members_as_percent_of_their_mean_size": 15.1}, "HSE06 against r²SCAN": {"on_each_member's_sign": {"agree": 2, "disagree": 0}, "on_each_pair's_order": {"agree": 1, "disagree": 0}, "mean_difference": -0.008, "mean_absolute_difference_as_percent_of_the_mean_size": 2.3, "mean_absolute_difference_in_changes_between_members_as_percent_of_their_mean_size": 18.6}}}, {"quantity": "the electrons' optical mass over that of the undoped host's rigid bands with as many, less one, in %", "methods_and_checks": ["Plane-wave PAW calculations in VASP 6.6.1 (our patched build) of ordered supercells with the undoped lattice, on r²SCAN's structures (with rVV10 in a layered host), with no spin–orbit coupling. Our own script unfolds their bands onto the host's. Between two shapes of cell, for 120 donors and acceptors in r²SCAN, the dopant's effect on the Fermi level differed by a median of 0.006 eV (2% of its depth), and for one in ten by over 0.04 eV (9%). Its effect on the mass differed by under 4% of the mass for nine in ten."], "members": [{"member": "1.56% of the As sites (3.4×10²⁰ cm⁻³)", "r²SCAN": 0.0, "TASK": 0.0, "LAK": 0.0}, {"member": "3.12% of the As sites (6.8×10²⁰ cm⁻³)", "HSE06": -1.0, "r²SCAN": -1.0, "TASK": 0.0, "LAK": 0.0}, {"member": "6.25% of the As sites (1.4×10²¹ cm⁻³)", "HSE06": 1.0, "r²SCAN": 1.0, "TASK": 0.0, "LAK": 1.0}], "agreement": {"margin": 8.0, "all methods": {"on_each_member's_sign": {"agree": 0, "disagree": 0, "too_close_to_tell": 3}, "on_each_pair's_order": {"agree": 0, "disagree": 0, "too_close_to_tell": 3}}, "TASK against r²SCAN": {"on_each_member's_sign": {"agree": 0, "disagree": 0, "too_close_to_tell": 3}, "on_each_pair's_order": {"agree": 0, "disagree": 0, "too_close_to_tell": 3}, "mean_difference": 0.0, "mean_absolute_difference_as_percent_of_the_mean_size": null, "mean_absolute_difference_in_changes_between_members_as_percent_of_their_mean_size": null}, "LAK against r²SCAN": {"on_each_member's_sign": {"agree": 0, "disagree": 0, "too_close_to_tell": 3}, "on_each_pair's_order": {"agree": 0, "disagree": 0, "too_close_to_tell": 3}, "mean_difference": 0.333, "mean_absolute_difference_as_percent_of_the_mean_size": null, "mean_absolute_difference_in_changes_between_members_as_percent_of_their_mean_size": null}, "HSE06 against r²SCAN": {"on_each_member's_sign": {"agree": 0, "disagree": 0, "too_close_to_tell": 2}, "on_each_pair's_order": {"agree": 0, "disagree": 0, "too_close_to_tell": 1}, "mean_difference": 0.0, "mean_absolute_difference_as_percent_of_the_mean_size": null, "mean_absolute_difference_in_changes_between_members_as_percent_of_their_mean_size": null}}}, {"quantity": "the rise of the vertical absorption edge with electrons, at the undoped lattice, in eV", "methods_and_checks": ["Plane-wave PAW calculations in VASP 6.6.1 (our patched build) of ordered supercells with the undoped lattice, on r²SCAN's structures (with rVV10 in a layered host), with no spin–orbit coupling. Our own script unfolds their bands onto the host's. None of these functionals has the carriers' dynamical screening, which narrows a real doped crystal's gap, and only the hybrid has part of their exchange. The rise of the absorption edge, or of the Fermi level over the valence edge, missed our check: for 10 donors in oxides and GaN, HSE06's was always above the measured one, by a median of 0.24 eV, or 82%, and the meta-GGAs' by 0.23 to 0.29 eV. It had the right order in 39 of the 41 pairs of one lab's samples that differ by over 0.05 eV."], "members": [{"member": "1.56% of the As sites (3.4×10²⁰ cm⁻³)", "r²SCAN": 0.289, "LAK": 0.169}, {"member": "3.12% of the As sites (6.8×10²⁰ cm⁻³)", "HSE06": 0.33, "r²SCAN": 0.358, "LAK": 0.234}, {"member": "6.25% of the As sites (1.4×10²¹ cm⁻³)", "HSE06": 0.476, "r²SCAN": 0.506, "LAK": 0.372}], "agreement": {"margin": 0.03, "all methods": {"on_each_member's_sign": {"agree": 3, "disagree": 0}, "on_each_pair's_order": {"agree": 3, "disagree": 0}}, "LAK against r²SCAN": {"on_each_member's_sign": {"agree": 3, "disagree": 0}, "on_each_pair's_order": {"agree": 3, "disagree": 0}, "mean_difference": -0.126, "mean_absolute_difference_as_percent_of_the_mean_size": 32.8, "mean_absolute_difference_in_changes_between_members_as_percent_of_their_mean_size": 6.5}, "HSE06 against r²SCAN": {"on_each_member's_sign": {"agree": 2, "disagree": 0}, "on_each_pair's_order": {"agree": 1, "disagree": 0}, "mean_difference": -0.029, "mean_absolute_difference_as_percent_of_the_mean_size": 6.7, "mean_absolute_difference_in_changes_between_members_as_percent_of_their_mean_size": 1.4}}}, {"quantity": "the change in the gap once the lattice is free, in eV", "methods_and_checks": ["Plane-wave PAW calculations in VASP 6.6.1 (our patched build) of ordered supercells with the undoped lattice, on r²SCAN's structures (with rVV10 in a layered host), with no spin–orbit coupling. Our own script unfolds their bands onto the host's. None of these functionals has the carriers' dynamical screening, which narrows a real doped crystal's gap, and only the hybrid has part of their exchange. The gap's narrowing by carriers missed our check: for Si in β-Ga₂O₃ and Zn in GaAs, HSE06 gave only about 12% of that inferred from measurements, and the meta-GGAs about 5%. For 11 isovalent dopants in tetrahedral hosts and In₂O₃, HSE06's change of gap, with the lattice free, always had the measured sign, and a median error of 0.02 eV, or 18% (15 to 34% in the meta-GGAs). It missed our check on the differences between one host's dopants. The array's shape matters. For 147 dopants in two shapes of cell, scaled to one concentration, r²SCAN's change of gap differed by a median of 0.012 eV (28% of it), and for one in ten by over 0.04 eV, or more than its own size. The edges are the host's own, at Γ and at R, and each is the mean of any states that the dopant splits, at one k-point of the cell. Its own states, a split-off one or another valley may lie further into the gap. To that is added the undoped host's change of gap, in r²SCAN, under the strain that would free the doped cell."], "members": [{"member": "3.12% of the As sites (6.8×10²⁰ cm⁻³)", "HSE06": -0.04, "r²SCAN": -0.027, "TASK": -0.042, "LAK": -0.035}, {"member": "6.25% of the As sites (1.4×10²¹ cm⁻³)", "HSE06": -0.044, "r²SCAN": -0.035, "TASK": -0.057, "LAK": -0.046}], "agreement": {"margin": 0.01, "all methods": {"on_each_member's_sign": {"agree": 2, "disagree": 0}, "on_each_pair's_order": {"agree": 0, "disagree": 0, "too_close_to_tell": 1}}, "r²SCAN against HSE06": {"on_each_member's_sign": {"agree": 2, "disagree": 0}, "on_each_pair's_order": {"agree": 0, "disagree": 0, "too_close_to_tell": 1}, "mean_difference": 0.011, "mean_absolute_difference_as_percent_of_the_mean_size": 26.2, "mean_absolute_difference_in_changes_between_members_as_percent_of_their_mean_size": null}, "TASK against HSE06": {"on_each_member's_sign": {"agree": 2, "disagree": 0}, "on_each_pair's_order": {"agree": 0, "disagree": 0, "too_close_to_tell": 1}, "mean_difference": -0.0075, "mean_absolute_difference_as_percent_of_the_mean_size": 17.9, "mean_absolute_difference_in_changes_between_members_as_percent_of_their_mean_size": null}, "LAK against HSE06": {"on_each_member's_sign": {"agree": 2, "disagree": 0}, "on_each_pair's_order": {"agree": 0, "disagree": 0, "too_close_to_tell": 1}, "mean_difference": 0.0015, "mean_absolute_difference_as_percent_of_the_mean_size": 8.3, "mean_absolute_difference_in_changes_between_members_as_percent_of_their_mean_size": null}}}, {"quantity": "the lattice's mean linear strain over the dopants' density, in Å³", "methods_and_checks": ["r²SCAN in VASP 6.6.1 (our patched build): the stress of an ordered supercell, relaxed at the undoped lattice, over the host's stiffness. Against measured lattices, for 17 dopants in Si, Ge, diamond, GaAs, GaSb and two oxides, the median error in the strain over the dopants' density was 0.25 Å³, or 9%, with every sign right, which passed our check. In those oxides, Nb's in SrTiO₃ was 1% too large, and Sn's in In₂O₃ 37% too small. It has no layered host. "], "members": [{"member": "3.12% of the As sites (6.8×10²⁰ cm⁻³)", "r²SCAN": 5.28}, {"member": "6.25% of the As sites (1.4×10²¹ cm⁻³)", "r²SCAN": 4.59}]}]}